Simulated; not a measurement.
{"formula": "SbPO4", "space_group": "P2_1/m", "property": "point defect", "of": {"defect": "N on O's site", "site": ["O", "2e", 0.8277, 0.25, 0.3251]}, "method": {"name": "r²SCAN+rVV10 supercell at one k-point, searched from several starting structures in PBEsol, relaxed in VASP, given its energies by single points in our DFT code, corrected for its size, and set against HSE06's band edges", "program": "VASP 6.6.1 for the supercells' structures, with our DFT code for their energies, our DFT code for the band edges and the permittivity, and pydefect 0.10.1 for the correction", "known_error": "Twenty-four acceptors' levels were 0.26 eV from measured ones on average, and mostly too deep; formation energies were 0.5 eV off for Schottky and Frenkel pairs, nearly all in halides, and a like calculation of neutral oxygen vacancies was 0.8 eV off. All those tests but the oxygen vacancies' had VASP's energies for the supercells, and not our DFT code's. The cells weren't relaxed again in our DFT code, which would usually change the energies only slightly. A capture's relaxation and emission peak are more sensitive to that."}, "notes": ["The remaining notes are on the crystal's structure and ground state.", "The gap in r²SCAN+rVV10 is typically 20 to 30% too narrow, by our tests."], "caution": "Some of these results are doubtful; see the notes after them.", "structure": {"cell": {"a": 4.728, "b": 6.761, "c": 5.069, "beta": 94.91}, "sites": [["Sb", "2e", 0.2044, 0.25, 0.1733], ["P", "2e", 0.7227, 0.25, 0.6083], ["O", "2e", 0.3948, 0.25, 0.5523], ["O", "2e", 0.8277, 0.25, 0.3251], ["O", "4f", 0.1758, 0.5698, 0.2301]], "relaxed_in": "r²SCAN+rVV10", "starting_structure": "a calculated one from the Materials Project"}, "values": {"host_band_gap_eV": 5.46, "stable_charges": [1, 0, -1], "transition_levels": [{"charges": "+1/0", "above_valence_band_eV": null, "below_conduction_band_eV": null}, {"charges": "0/-1", "above_valence_band_eV": 1.49, "below_conduction_band_eV": 3.97}], "formation_energy_with_fermi_level_at_valence_band_top_eV": {"+1": null, "0": 2.68, "-1": 4.17}, "formation_energy_with_fermi_level_in_mid_gap_eV": 1.44, "growth_for_these_energies": {"favours_the_defect": "most", "chemical_potentials_from_elements_at_0_K_eV": {"N": -1.03, "O": -3.07}, "in_equilibrium_with": ["N₂ gas at 1000 K and 1 bar", "elemental Sb", "solid Sb₂P₄O₁₃ (structure by analogy)"]}, "unpaired_electrons": {"+1": null, "0": 1, "-1": 0}, "capture_of_a_carrier": {"charge_before": 0, "captures": "electron", "zero_phonon_line_eV": 3.97, "relaxation_energy_eV": null, "mean_phonon_energy_meV": null, "huang_rhys_factor": null, "classical_barrier_to_nonradiative_capture_eV": null, "emission_peak_if_radiative_eV": null, "emission_width_at_300_K_eV": null}}, "ground_state": {"method": "r²SCAN+rVV10", "program": "our DFT code", "energy_above_hull_meV_per_atom": 0, "magnetic_order": "none"}, "notes_on_the_results": {"notes": ["Charges from +1 to −1 were calculated, in a supercell of 48 atoms whose images lie 9.5 Å apart. There, at one mean-value k-point, away from Γ, VASP relaxed eleven defect structures with PBEsol, and then, with r²SCAN+rVV10, the best at each charge that the defect held. A relaxation stops, often at its first step in the second functional, once it is predicted to gain under 4 meV more in the first or 8 meV in the second, and that gain is counted. One that runs out of steps may have up to 50 meV left. The size correction (after Kumagai and Oba) uses a static permittivity of 6 to 33 by axis. Of three sites it is on the one that is lowest at a charge of −1, by 0.18 and 0.26 eV in PBEsol. Its other charges were started only there, and on another site its levels may differ.", "Aligned by the mean electrostatic potential, HSE06's valence-band top lies 0.52 eV below r²SCAN+rVV10's, and its conduction-band bottom 0.38 eV above r²SCAN+rVV10's, whose gap is 4.56 eV with the supercell's settings. These values leave out spin–orbit coupling, which narrows the ground state's gap by 0.03 eV. Unless it is said below, a deep level stays put while those edges move, so its depth changes by that edge's shift.", "The formation energies and levels are from single points in our DFT code with r²SCAN+rVV10, at the same k-point, on the structures that VASP relaxed: the perfect cell's and the defect's at charges of +1, 0 and −1. The elements' energies are our DFT code's too, as the chemical potentials are. The structures, the spins, the orbitals that decide which states count and the relaxation that follows a capture are VASP's. So are r²SCAN's own gap and band edges above, and the energy by which the perfect crystal traps a carrier, which therefore compares only roughly with the energies here.", "At a charge of −1, it has 1 P at 1.58 Å and 1 Sb at 2.00 Å, where O had 1 P at 1.56 Å and 1 Sb at 2.00 Å. At a charge of 0, with one unpaired electron and 74% of the atoms' spin on one N, it has 1 P at 1.65 Å and 1 Sb at 2.08 Å, where O had 1 P at 1.56 Å and 1 Sb at 2.00 Å. At a charge of +1, it has 1 P at 1.67 Å and 2 Sb at 2.11 to 2.19 Å, where O had 1 P at 1.56 Å and 1 Sb at 2.00 Å, and lies 0.5 Å off the site, and one Sb atom has moved 0.7 Å off its site.", "At a charge of 0 the defect can capture an electron from the conduction-band bottom, which frees 3.97 eV. The energy that the atoms then give to phonons is too sensitive to the small forces that were left on the initial structure, so it isn't given, and nor is what follows from it. Any error in HSE06's gap passes into these energies. The electron is taken from its band's edge, though by this method it first traps itself in this crystal, by 1.00 eV, which would lower the zero-phonon line by as much.", "At a charge of +1 at least one starting structure didn't settle, or rearranged the whole cell, and is left out.", "N₂ and O₂ are taken as no richer than at 1000 K and 1 bar, and all else is at 0 K. With the Fermi level less than 1.29 eV below the conduction-band bottom its energy is below zero, so it would form until it had pushed the Fermi level back.", "The level (+1/0) lies inside r²SCAN's own valence band, and would leave the gap if it moved with that edge to HSE06's. The level (+1/0) lies so near the valence-band top that the charge +1 may not be stable. By this method, the last hole at a charge of +1 is bound hardly more deeply, if at all, than one that traps itself in the perfect crystal, which gains 0.42 eV with its self-interaction avoided. So it may belong or pass to the host, and that charge may not be stable. Only the nearest neighbours are listed, so longer bonds may be left out. HSE06 often makes so wide a gap too narrow, by a few tenths of an eV or, in the widest, by over 2 eV, so levels may lie further from one edge or both than is given, and one just inside the true gap may be missed. The edges' error also passes into the formation energies of charged states, and of those with a shallow or localised carrier.", "With two or more holes, this defect may have a lower structure than the search found, since the atoms around it can then bond or move in more ways than were tried. So the values that this is likeliest to change aren't given, and the others are for the structures that were found."]}, "run_times": {"this_property": ["Our DFT code, r²SCAN single point, 2 runs (12 atoms): 7 s (60 k-points) and 16 s (240 k-points) on 4 vCPUs (AMD EPYC).", "Our DFT code, r²SCAN single point with band energies (12 atoms, 60 k-points, bands at 128 k-points): 8 s on 16 vCPUs (AMD EPYC).", "Our DFT code, r²SCAN single point with band energies, 2 runs (12 atoms): 8 s (108 k-points, bands at 4 k-points) and 10 s (60 k-points, bands at 29 k-points) on 4 vCPUs (AMD EPYC).", "Our DFT code, HSE06 single point with band energies (12 atoms, 45 k-points, bands at 6 k-points): 54 s on 16 vCPUs (AMD EPYC).", "Our DFT code, r²SCAN DFPT Γ-point phonons, permittivity and Born charges with their ground state (12 atoms, 60 k-points, further k-points of its own for the field's response): 22 s on 16 vCPUs (AMD EPYC).", "pydefect, finite-size charge corrections, 13 runs: 2 to 3 s each on 4 vCPUs (AMD EPYC), summing to 30 s.", "Our DFT code, r²SCAN+rVV10 single point, 4 runs (48 atoms, 1 k-point): from 12 s (charged cell) to 25 s (spin-polarised) on 4 vCPUs (Intel Xeon), summing to 64 s.", "Our DFT code, r²SCAN+rVV10 single point with band energies (12 atoms, 108 k-points, bands at 4 k-points): 11 s on 4 vCPUs (Intel Xeon).", "Its runs, timed or not, include those on the perfect crystal, and any on an element, but not those behind its hull of competing phases."]}}